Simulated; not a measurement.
{"formula": "CrAmS3", "space_group": "Pnma", "property": "band gap", "method": {"name": "HSE06, without phonons or spin–orbit coupling", "program": "our DFT code", "known_error": "We have no test on such magnets, and in our tests on four magnetic dioxides of actinides HSE06 missed the measured gap by 0.3 eV on average."}, "notes": ["With americium this gap may depend on the code: in our one test, of its diiodide, VASP's was 0.4 eV narrower than our DFT code's.", "HSE06 can open a false gap in a magnetic chalcogenide, pnictide or intermetallic compound of V, Cr, Fe, Co or Ni that is really a metal, or make a real gap far too wide: in one of our tests three times the measured one.", "HSE06 with spin–orbit coupling isn't set up here for magnets.", "Spin–orbit coupling, which is left out, splits a partly filled f shell, and may change this gap markedly.", "The remaining notes are on the crystal's structure and ground state.", "Nearly all the compounds of Am from which the hull is built are copies of like elements' compounds, so a missing competing phase is likelier than usual.", "A partly filled 5f shell has several states in r²SCAN, and a calculation can end in one that is up to 0.1 eV per atom above the lowest, with another gap and another ranking of the magnetic orders. In our tests against measurement, r²SCAN bound trivalent americium too weakly, by about 0.8 eV for each Am atom, and tetravalent by 0.4. So it can make americium divalent where it really isn't.", "The ground state's moments on americium are the spins alone, without the orbital moments that spin–orbit coupling brings. In trivalent americium, the usual kind, the orbital moment cancels the spin, so americium may really have no moment.", "r²SCAN puts the filled 5f levels of americium too high and the empty ones too low, which can close a gap, and then makes its magnetic order unreliable.", "Without a U, r²SCAN can turn an insulating sulfide or selenide with moments into a metal, as r²SCAN did GaV₄S₈ in our tests, though most such metals had no gap in HSE06 either.", "r²SCAN can give a metal moments that are too large, or that the real one lacks, and can choose the wrong order."], "caution": "The crystal's structure or ground state is in some doubt; see the notes after the results.", "structure": {"cell": {"a": 7.766, "b": 3.735, "c": 13.061}, "sites": [["Cr", "4c", 0.1623, 0.25, 0.0532], ["Am", "4c", 0.4129, 0.25, 0.8269], ["S", "4c", 0.015, 0.25, 0.8936], ["S", "4c", 0.1589, 0.25, 0.4953], ["S", "4c", 0.3045, 0.25, 0.213]], "relaxed_in": "r²SCAN", "starting_structure": "a guess, made by putting other elements into another crystal's structure, with its cell estimated from like compounds, by learned potentials and a fit to DFT's volumes"}, "values": {"band_gap_eV": 0.25, "gap_type": "direct", "valence_top_at": "Γ", "conduction_bottom_at": "Γ", "least_direct_gap_eV": 0.25, "band_gap_with_spin_orbit_eV": null}, "ground_state": {"method": "r²SCAN", "program": "our DFT code", "energy_above_hull_meV_per_atom": 13, "band_gap_eV": 0.0, "band_gap_with_spin_orbit_eV": 0.0, "magnetic_order": "ferromagnetic", "kind_of_order_is_decided_in_this_method": false}, "notes_on_the_results": {"notes": ["Both edges belong to the majority spin.", "The remaining notes are on the crystal's structure and ground state.", "The magnetic order is undecided, since the lowest states are too close to rank with confidence."]}, "run_times": {"this_property": ["Our DFT code, HSE06 single point with band energies, 2 runs (20 atoms, 42 k-points, spin-polarised): 43 min (bands at 5 k-points) and 69 min (bands at 14 k-points) on 16 vCPUs (Intel Xeon).", "Our DFT code, HSE06 single point with band energies (20 atoms, 42 k-points, bands at 14 k-points, spin-polarised): 8.3 min on 32 vCPUs (AMD EPYC).", "Our DFT code, PBEsol+U single point, 6 runs (20 atoms, 8 k-points, spin-polarised): 49 s to 8.3 min each on 4 vCPUs (Intel Xeon), summing to 13 min.", "Our DFT code, PBEsol+U search for the lowest filling of the orbitals (20 atoms, 8 k-points, spin-polarised, light settings): 13 min on 4 vCPUs (Intel Xeon).", "Together these used 36 vCPU-hours."]}}